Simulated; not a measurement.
{"formula": "TiSe", "space_group": "Pnma", "property": "electron–phonon coupling and superconductivity", "method": {"name": "An attempt at harmonic phonons and their coupling to the electrons by linear response in r²SCAN, without spin–orbit coupling, and then at the isotropic Eliashberg equations, with an assumed μ* of 0.13, the conventional value (arXiv:cond-mat/9604124), which we take at the phonons' root mean square energy", "program": "dft", "known_error": "In our tests on 39 superconductors it gave 0.3 to 5.5 times the measured transition temperature, and typically 1.3 times, on 20 its λ was typically 1.5 times the value inferred from experiment, and a few metals that hardly superconduct, or don't, got transitions of up to 12 K."}, "notes": ["The remaining notes are on the crystal's structure and ground state.", "A real form can lie above another if it is made at high pressure or temperature. DFT can also misrank two forms, as r²SCAN puts rutile above anatase, and hcp Co above bcc."], "caution": "Some of these results are doubtful; see the notes after them.", "structure": {"cell": {"a": 6.464, "b": 3.492, "c": 6.232}, "sites": [["Ti", "4c", 0.0057, 0.25, 0.192], ["Se", "4c", 0.217, 0.25, 0.5832]], "relaxed_in": "r²SCAN", "starting_structure": "a measured one from the Crystallography Open Database"}, "values": {"electron_phonon_coupling_lambda": null, "superconducting_temperature_K": null}, "ground_state": {"method": "r²SCAN", "program": "dft", "energy_above_hull_meV_per_atom": 13, "magnetic_order": "antiferromagnetic"}, "notes_on_the_results": {"notes": ["No value is given. The ground state has moments, which a run in PBEsol didn't keep, and this calculation is of the crystal without them.", "The run's numbers follow all the same. They may be far off.", "The DFT code relaxed the crystal again in r²SCAN, where its volume is 0.4% smaller. Linear response gave its harmonic phonons and their coupling to the electrons, on a mesh that stands for a supercell 11 Å wide. The electrons' smearing of 0.4 eV, with which the phonons were calculated, can hide a weak charge-density wave. For the sums over the Fermi surface, the phonons and their coupling were interpolated onto a much denser mesh.", "Coupling: λ = 0.24, with 0.40 states per eV per atom at r²SCAN's Fermi level. The phonons that couple have a logarithmic mean of 20.7 meV and a root mean square of 23.9 meV, so λ⟨ω²⟩ = 138 meV². That product goes inversely as the mass of the atoms that move, so it weighs light atoms most, and compares the strength of scattering only between crystals of like masses. The highest phonon is 36.9 meV.", "Phonons under 21.5 meV give half of λ. By wavevector, the 33% of the zone that couples most strongly gives half. The three lowest of the 24 branches give 19%. By the atoms that move, Ti gives 0.12 and Se gives 0.12.", "Transition: the isotropic Eliashberg equations give none down to 0.1 K with an assumed repulsion of μ* = 0.13, or even 0.10.", "The coupling makes the electrons 1 + λ = 1.24 times as heavy, and with that their heat capacity over the temperature is γ = 2.35 mJ/(mol K²) per formula unit. The bands alone give a plasma energy of E = 2.1 eV and a Fermi speed of v = 0.27 × 10⁶ m/s, in the mean over directions. With no isotropic transition, no gap, penetration depth or coherence length is given.", "With an eighth of the points on the mesh for the Fermi surface, λ comes out 9% lower. That is usually mostly the coarser mesh's own error, and no error bar. The full mesh's density of states is within 3% of the converged one. The phonons' own mesh wasn't refined. At q = (0, 0, 0.5), q = (0, 0.5, 0.5), q = (0.5, 0, 0) and q = (0.5, 0.5, 0) in the reciprocal axes of the cell that is given, where a distortion would double the primitive cell, the phonons are merely interpolated, so an instability there could be missed.", "The remaining notes are on the crystal's structure and ground state.", "The crystal lies 13 meV per atom above another structure of this formula, one built by analogy with a form of TiS, in space group P-6m2.", "DFT often gives a metal weak moments that the real one lacks, so this one's may not be real."]}, "run_times": {"this_property": ["r²SCAN single point, 2 runs (8 atoms): 7 s (72 k-points) and 19 s (648 k-points) on 4 vCPUs (AMD EPYC).", "r²SCAN relaxation (8 atoms, 270 k-points, 5 steps): 7 s on 16 vCPUs (AMD EPYC).", "r²SCAN DFPT electron–phonon coupling with its ground state, Boltzmann resistivity and Eliashberg equations (8 atoms, 216 k-points, 8-point q-mesh, 4,096-point fine k- and q-mesh): 36 min on 60 vCPUs (Intel Xeon).", "Together these used 36 vCPU-hours."]}}